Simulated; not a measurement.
{"material": "amorphous SiO₂/largely crystalline HfO₂ with an oxide layer of 75% Sc and 25% Ba", "family": "dipole layers between amorphous silica and largely crystalline hafnia", "design": {"dopant": "Ba", "codopant": "Sc", "share": 75}, "added_cations_1e14_per_cm2": {"Ba": 1.81, "Sc": 5.44}, "method": "Learned potentials made this structure. NEP89 quenched the two films, and PET-MAD relaxed them, and then, with every mass set to 25 u, melted the middle of the stack at 5000 K, held it at 3200 K for 4.5 ps, cooled it to 1400 K in 9 ps and then to 100 K, and relaxed it. r²SCAN at 500 eV (PAW, Γ point, dipole correction) then relaxed it for up to 12 steps, towards 0.12 eV/Å. Atoms tagged 0 stayed where the potentials put them, and those tagged 2 moved as one body. The undoped stacks' and crystalline oxides' values were calculated beforehand in the DFT code, with the same PAW files. A threshold shift is the vacuum step of a blank, which is the same stack with a layer of HfO₂, less this stack's.", "check_against_measurements": "This method missed its check: for six elements, differences between mean shifts were 0.32 V off, where 0.25 was allowed and predicting no change gives 0.44. That supports a large change's direction, and not its size. The other quantities are unchecked. No measured shift was compared for Ba. Measured with Sc alone, in other stacks: −0.05 V for a whole film of its oxide, with fixed charge taken out (Adachi et al., ECS Transactions 11(4), 157, 2007).", "limits": "There is no silicon channel, gate metal or fixed charge, and the layer was put at the interface by hand. The potentials have no explicit long-range electrostatics. PET-MAD's energies favour large dipoles more than r²SCAN's do, so it probably exaggerates differences between layers. The slab's free faces can set its gap. The melt's height is fixed by an assumed volume for each oxide, which the added thickness mostly repeats.", "note": "This is one small glass. Its step scatters from glass to glass by 0.6 to 1.2 V, depending on the layer, so only the mean of many is a prediction. A state's shares are as the DFT code divides it among the atoms, and another division would give other shares.", "zero_of_the_shifts": "The blank only adds HfO₂ to HfO₂, which should shift nothing, yet its vacuum step lies 0.26 ± 0.05 V from that of the stack with no layer, for an unknown cause. So the zero of these shifts is unsure by about that much, and those from the blank were mostly more negative than the measured ones.", "threshold_shift_of_all_cells_V": {"mean": -0.555, "standard_error": 0.081, "cells": 128, "mean_from_the_stack_with_no_layer": -0.291}, "r2SCAN": {"vacuum_step_hafnia_less_silica_eV": -0.824, "slab_gap_eV": 4.386, "highest_filled_state_shares": {"Si": 0.0, "O": 0.95, "Hf": 0.05, "Sc": 0.0, "Ba": 0.0}, "lowest_empty_state_shares": {"Si": 0.01, "O": 0.37, "Hf": 0.31, "Sc": 0.3, "Ba": 0.0}, "threshold_shift_V": -0.685, "largest_force_left_eV_per_angstrom": 0.112, "dopants": {"Ba": {"effective_coordination_number": 6.06, "oxygen_bond_angstrom": 2.751, "share_of_its_oxygens_on_Si": 0.91, "share_of_its_oxygens_on_Hf": 0.09}, "Sc": {"effective_coordination_number": 4.41, "oxygen_bond_angstrom": 2.04, "share_of_its_oxygens_on_Si": 0.52, "share_of_its_oxygens_on_Hf": 0.48}}, "Si_O_Si_bridges": 40, "oxygens_on_one_Si": 16, "O_O_bonds": 0}, "structure_from_the_learned_potentials": {"cell_angstrom": [10.5, 10.5, 29.0], "elements": "Si O O O O O O Si O Si O O Si O Si Si O O O O O O O Si O Si Si Si O Si O O Si O Si O O O Si Si O O O O O O Si Si O O O O O O Si Si O O O O O Si Si O O O O Si O Si O Si O Hf Hf O Hf Hf Hf O O Hf Hf O O Hf Hf O Hf O O O O O O O Hf O Hf Hf O O O Hf O O O O O O Hf O O Hf O O O Hf O O O Hf O O O Hf O Hf O O O O O O O Hf Hf O Hf Hf O O O O O O Sc O Sc O Sc Ba O O O O O Ba Sc O Sc Sc O", "tags": "0001010101010001011001101010100111000001011010011110001100101100101111101222212122212212112121222111122122112211111112222221122111212121122121111111111111111111111", "positions_angstrom": [[4.192, 7.309, 6.265], [10.113, 2.678, 6.941], [5.676, 0.878, 5.143], [5.048, 2.124, 12.992], [7.445, 2.252, 6.648], [3.89, 4.42, 12.937], [2.158, 2.069, 6.419], [3.274, 8.182, 11.088], [2.629, 6.923, 6.037], [3.555, 9.839, 16.908], [1.363, 6.406, 8.365], [1.35, 5.898, 13.257], [7.486, 5.762, 8.599], [6.693, 7.176, 8.486], [5.198, 10.013, 5.962], [8.616, 0.265, 9.803], [8.448, 8.192, 6.398], [7.562, 5.247, 10.114], [2.57, 6.825, 10.578], [10.499, 6.681, 5.997], [5.989, 3.708, 5.275], [3.556, 2.82, 10.658], [0.191, 7.903, 10.22], [3.377, 1.341, 7.215], [0.033, 3.637, 12.547], [1.363, 6.176, 6.737], [7.545, 9.228, 14.956], [5.959, 2.256, 6.025], [2.218, 9.42, 10.848], [1.162, 3.162, 7.101], [6.44, 9.789, 6.983], [8.449, 9.908, 13.726], [0.134, 5.277, 12.403], [10.164, 10.421, 10.274], [8.837, 1.728, 7.245], [5.156, 6.067, 5.905], [8.263, 9.516, 8.801], [6.666, 4.734, 7.645], [5.213, 7.354, 9.103], [4.449, 3.213, 11.97], [4.788, 8.552, 5.358], [0.157, 0.037, 15.004], [5.012, 5.906, 9.833], [4.737, 2.256, 7.125], [7.615, 0.485, 11.021], [1.644, 3.34, 8.656], [6.424, 5.077, 6.051], [10.014, 10.273, 13.541], [6.347, 10.347, 15.063], [1.242, 1.93, 10.879], [10.07, 1.218, 12.77], [8.926, 6.031, 7.915], [8.643, 1.626, 8.853], [3.774, 10.405, 6.631], [0.824, 2.232, 12.415], [6.113, 5.359, 10.894], [4.245, 7.67, 7.862], [7.83, 5.786, 5.55], [4.699, 8.45, 10.246], [1.404, 4.589, 6.414], [2.271, 9.714, 17.929], [0.569, 9.289, 10.955], [8.938, 6.659, 6.405], [8.978, 0.225, 6.633], [6.922, 7.878, 14.403], [2.813, 1.052, 8.712], [5.808, 3.816, 11.244], [2.324, 2.283, 9.727], [3.25, 0.197, 15.597], [1.092, 6.587, 9.93], [0.399, 5.404, 10.776], [8.029, 9.513, 7.191], [6.976, 10.202, 17.959], [9.625, 1.514, 23.431], [4.377, 9.347, 22.33], [0.878, 7.908, 23.854], [6.126, 1.512, 23.431], [0.913, 3.039, 18.488], [9.625, 6.763, 23.43], [0.888, 6.845, 20.019], [2.627, 8.23, 22.037], [7.875, 9.35, 22.333], [2.626, 6.76, 23.427], [4.365, 4.338, 20.221], [0.873, 5.467, 23.796], [0.876, 4.096, 22.328], [9.611, 5.719, 19.661], [7.871, 5.47, 23.803], [2.736, 0.457, 19.673], [0.959, 9.527, 20.191], [7.877, 2.662, 23.857], [9.908, 9.761, 18.169], [6.126, 2.982, 22.042], [4.352, 9.589, 20.211], [7.877, 7.911, 23.857], [4.375, 7.908, 23.856], [7.874, 4.1, 22.331], [2.673, 1.924, 18.194], [7.965, 8.411, 18.271], [5.906, 0.273, 19.688], [6.348, 7.276, 17.821], [2.626, 2.98, 22.036], [4.374, 2.659, 23.855], [4.416, 6.701, 17.242], [7.871, 0.22, 23.806], [9.614, 0.26, 21.846], [6.298, 2.084, 18.613], [6.768, 4.395, 14.353], [0.878, 2.658, 23.855], [2.622, 0.256, 21.845], [2.603, 5.698, 19.704], [7.898, 6.944, 19.847], [4.376, 6.704, 19.374], [4.375, 3.084, 18.569], [4.174, 8.441, 16.435], [2.635, 4.348, 18.212], [4.849, 2.665, 16.369], [0.876, 9.346, 22.329], [9.625, 8.234, 22.042], [6.121, 0.259, 21.845], [0.873, 0.217, 23.798], [4.376, 4.097, 22.328], [2.623, 5.506, 21.844], [7.89, 1.994, 16.365], [6.219, 6.325, 12.142], [6.126, 6.76, 23.43], [6.12, 5.509, 21.844], [6.191, 5.813, 19.674], [7.9, 9.738, 20.161], [9.699, 7.21, 18.114], [4.376, 0.217, 23.801], [0.852, 4.324, 20.179], [6.127, 8.233, 22.042], [4.347, 1.652, 20.081], [9.614, 5.51, 21.844], [6.123, 1.096, 16.631], [9.796, 0.358, 19.838], [9.626, 2.984, 22.042], [2.626, 1.51, 23.428], [0.917, 8.199, 18.541], [4.376, 5.466, 23.8], [0.453, 2.085, 16.686], [7.837, 4.358, 20.058], [9.196, 1.822, 18.665], [4.592, 0.188, 17.843], [0.261, 9.221, 12.566], [3.224, 6.23, 13.578], [4.128, 5.708, 15.402], [7.43, 6.13, 13.677], [8.468, 9.112, 16.246], [7.926, 3.329, 18.193], [7.866, 2.685, 12.56], [9.715, 4.383, 18.134], [2.398, 6.962, 17.903], [5.818, 4.681, 18.03], [0.947, 1.57, 19.931], [9.184, 5.758, 12.887], [5.65, 9.981, 12.496], [1.728, 1.338, 15.343], [1.957, 2.07, 13.519], [4.975, 3.899, 14.786], [9.416, 0.717, 16.746], [3.672, 7.994, 12.635]]}, "structure_after_r2SCAN": {"cell_angstrom": [10.5, 10.5, 29.0], "elements": "Si O O O O O O Si O Si O O Si O Si Si O O O O O O O Si O Si Si Si O Si O O Si O Si O O O Si Si O O O O O O Si Si O O O O O O Si Si O O O O O Si Si O O O O Si O Si O Si O Hf Hf O Hf Hf Hf O O Hf Hf O O Hf Hf O Hf O O O O O O O Hf O Hf Hf O O O Hf O O O O O O Hf O O Hf O O O Hf O O O Hf O O O Hf O Hf O O O O O O O Hf Hf O Hf Hf O O O O O O Sc O Sc O Sc Ba O O O O O Ba Sc O Sc Sc O", "tags": "0001010101010001011001101010100111000001011010011110001100101100101111101222212122212212112121222111122122112211111112222221122111212121122121111111111111111111111", "positions_angstrom": [[4.192, 7.309, 6.265], [10.113, 2.678, 6.941], [5.676, 0.878, 5.143], [5.104, 2.121, 12.929], [7.445, 2.252, 6.648], [3.926, 4.383, 12.786], [2.158, 2.069, 6.419], [3.292, 8.196, 11.054], [2.629, 6.923, 6.037], [3.76, 9.644, 16.651], [1.363, 6.406, 8.365], [1.432, 5.897, 13.226], [7.486, 5.762, 8.599], [6.693, 7.176, 8.486], [5.198, 10.013, 5.962], [8.638, 0.259, 9.794], [8.448, 8.192, 6.398], [7.581, 5.279, 10.118], [2.594, 6.832, 10.558], [10.499, 6.681, 5.997], [5.989, 3.708, 5.275], [3.619, 2.789, 10.564], [0.208, 7.9, 10.175], [3.377, 1.341, 7.215], [0.15, 3.617, 12.575], [1.363, 6.176, 6.737], [7.684, 9.106, 14.797], [5.959, 2.256, 6.025], [2.265, 9.432, 10.728], [1.162, 3.162, 7.101], [6.44, 9.789, 6.983], [8.618, 9.818, 13.631], [0.212, 5.252, 12.401], [10.2, 10.432, 10.221], [8.837, 1.728, 7.245], [5.156, 6.067, 5.905], [8.263, 9.516, 8.801], [6.666, 4.734, 7.645], [5.213, 7.354, 9.103], [4.512, 3.177, 11.86], [4.788, 8.552, 5.358], [0.368, -0.102, 14.935], [5.013, 5.893, 9.811], [4.737, 2.256, 7.125], [7.655, 0.468, 11.024], [1.644, 3.34, 8.656], [6.424, 5.077, 6.051], [10.174, 10.21, 13.492], [6.52, 10.254, 14.918], [1.3, 1.923, 10.895], [10.189, 1.188, 12.789], [8.926, 6.031, 7.915], [8.643, 1.626, 8.853], [3.774, 10.405, 6.631], [0.929, 2.212, 12.446], [6.113, 5.319, 10.864], [4.245, 7.67, 7.862], [7.83, 5.786, 5.55], [4.733, 8.453, 10.234], [1.404, 4.589, 6.414], [2.458, 9.522, 17.654], [0.623, 9.293, 10.868], [8.938, 6.659, 6.405], [8.978, 0.225, 6.633], [6.965, 7.822, 14.215], [2.813, 1.052, 8.712], [5.873, 3.748, 11.13], [2.334, 2.278, 9.712], [3.461, -0.009, 15.329], [1.11, 6.58, 9.93], [0.448, 5.384, 10.768], [8.029, 9.513, 7.191], [7.187, 10.079, 17.748], [9.822, 1.323, 23.201], [4.575, 9.157, 22.1], [1.076, 7.718, 23.625], [6.323, 1.322, 23.202], [1.101, 2.884, 18.288], [9.822, 6.573, 23.2], [1.07, 6.675, 19.8], [2.824, 8.04, 21.808], [8.072, 9.16, 22.104], [2.824, 6.569, 23.197], [4.551, 4.158, 19.996], [1.07, 5.277, 23.567], [1.074, 3.906, 22.099], [9.793, 5.557, 19.45], [8.068, 5.279, 23.574], [2.922, 0.259, 19.414], [1.166, 9.343, 19.955], [8.074, 2.472, 23.627], [10.115, 9.607, 17.942], [6.324, 2.792, 21.812], [4.549, 9.41, 19.972], [8.075, 7.721, 23.628], [4.573, 7.718, 23.626], [8.072, 3.909, 22.102], [2.836, 1.729, 17.888], [8.142, 8.248, 18.074], [6.09, 0.106, 19.472], [6.526, 7.13, 17.635], [2.824, 2.79, 21.807], [4.571, 2.468, 23.626], [4.606, 6.524, 17.06], [8.069, 0.03, 23.576], [9.812, 0.07, 21.616], [6.456, 1.937, 18.412], [6.845, 4.273, 14.247], [1.076, 2.468, 23.625], [2.819, 0.065, 21.615], [2.786, 5.533, 19.498], [8.083, 6.766, 19.645], [4.562, 6.532, 19.192], [4.534, 2.919, 18.344], [4.363, 8.237, 16.194], [2.805, 4.177, 18.004], [4.965, 2.51, 16.183], [1.074, 9.156, 22.099], [9.822, 8.044, 21.812], [6.319, 0.069, 21.616], [1.07, 0.027, 23.569], [4.573, 3.907, 22.099], [2.82, 5.315, 21.614], [8.055, 1.886, 16.171], [6.161, 6.212, 12.167], [6.324, 6.57, 23.201], [6.318, 5.318, 21.614], [6.378, 5.637, 19.47], [8.099, 9.54, 19.936], [9.875, 7.045, 17.907], [4.574, 0.027, 23.572], [1.04, 4.152, 19.964], [6.324, 8.043, 21.812], [4.496, 1.469, 19.828], [9.811, 5.319, 21.615], [6.288, 0.988, 16.463], [9.992, 0.179, 19.619], [9.823, 2.794, 21.812], [2.824, 1.32, 23.199], [1.095, 8.021, 18.31], [4.573, 5.276, 23.57], [0.551, 1.968, 16.521], [8.017, 4.18, 19.837], [9.317, 1.642, 18.502], [4.774, -0.005, 17.611], [0.405, 9.195, 12.482], [3.334, 6.193, 13.484], [4.248, 5.558, 15.237], [7.483, 6.032, 13.628], [8.619, 8.901, 16.062], [8.108, 3.175, 17.984], [7.983, 2.651, 12.497], [9.898, 4.215, 17.934], [2.598, 6.789, 17.711], [5.982, 4.534, 17.803], [1.146, 1.386, 19.681], [9.24, 5.705, 12.845], [5.637, 9.971, 12.482], [1.953, 1.215, 15.324], [2.083, 2.033, 13.524], [5.039, 3.748, 14.609], [9.558, 0.574, 16.574], [3.684, 8.022, 12.597]]}, "run_times": ["melt and quench of 2 cells with the learned potential PET-MAD, 64 runs (163 atoms): 2,089 to 5,390 s each on 4 vCPUs (AMD EPYC, Intel Xeon).", "r²SCAN relaxation, 128 runs (163 atoms): 116 to 1,160 s each on 16 vCPUs (AMD EPYC, Intel Xeon).", "HSE06 single point, 4 runs (163 atoms): 442 to 1,558 s each on 16 vCPUs (AMD EPYC, Intel Xeon)."]}